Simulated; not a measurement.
{"material": "amorphous Ti₇₀Si₁₅Ge₉La₆ oxide", "nominal_atomic_percent": {"Ge": 3.03, "La": 2.02, "O": 66.33, "Si": 5.05, "Ti": 23.57}, "how_its_cells_were_made": "The learned potential PET-MAD-S 1.6 cooled 6 melts of about 99 atoms (starting temperature 2700 to 3300 K) at 60 to 72 K/ps, with its pressure corrected to DFT's, to 45% of their starting temperature, and then to 300 K in a few ps. VASP, in r²SCAN+rVV10 without spin, then relaxed each glass's atoms and volume at 0 K. Springs kept the hot anions from pairing. So fast a quench leaves more disorder than a real glass has, and the composition may really crystallise or unmix.", "cell": "Number 5 of 6. One cell's values scatter about the glass's.", "atoms_in_the_cell": {"Ge": 3, "La": 2, "O": 65, "Si": 5, "Ti": 23}, "structure": {"method": "A learned potential's quench, last relaxed in r²SCAN+rVV10 by our DFT code.", "cubic_cell_side_angstrom": 10.596, "positions_angstrom": {"Ge": [[0.18, 9.28, 5.72], [9.9, 0.49, 2.42], [2.85, 10.28, 4.41]], "La": [[8.85, 8.0, 0.53], [6.35, 5.01, 5.61]], "O": [[9.05, 6.44, 8.93], [8.1, 5.97, 1.1], [0.9, 6.63, 8.06], [9.32, 8.81, 6.72], [5.5, 1.22, 4.39], [8.04, 8.76, 8.74], [3.51, 3.39, 8.49], [10.25, 0.36, 6.33], [7.11, 3.02, 3.68], [3.71, 2.96, 2.87], [1.1, 2.47, 7.0], [5.02, 0.02, 9.94], [5.57, 9.55, 7.41], [9.48, 0.97, 0.76], [3.82, 7.26, 7.12], [9.22, 3.53, 2.03], [2.4, 9.11, 9.22], [1.41, 7.46, 1.48], [3.42, 1.88, 0.3], [2.7, 5.67, 2.57], [3.57, 9.36, 0.93], [0.58, 1.66, 2.85], [6.27, 2.93, 9.2], [0.55, 2.16, 9.58], [7.39, 0.47, 8.71], [5.02, 6.61, 1.15], [1.02, 10.4, 4.53], [7.85, 5.39, 3.71], [8.79, 6.3, 5.95], [3.5, 4.49, 0.56], [0.05, 7.88, 4.55], [8.07, 7.93, 3.34], [5.35, 7.94, 9.5], [10.2, 10.27, 9.19], [1.37, 3.65, 1.63], [5.69, 9.09, 2.81], [1.47, 0.28, 0.47], [2.48, 8.6, 3.5], [10.29, 4.27, 8.21], [9.16, 1.93, 8.0], [4.19, 9.63, 5.34], [1.62, 8.86, 6.61], [5.24, 5.31, 9.42], [2.37, 6.05, 5.01], [0.42, 5.55, 10.43], [9.8, 2.72, 4.78], [1.51, 3.42, 4.43], [5.95, 3.9, 1.55], [3.01, 6.65, 9.98], [2.73, 1.28, 5.42], [5.25, 1.61, 7.07], [5.83, 1.08, 1.71], [5.67, 7.2, 4.64], [6.78, 9.26, 5.23], [2.92, 0.37, 2.76], [6.96, 9.34, 0.47], [2.94, 0.84, 8.24], [6.57, 6.99, 7.13], [0.02, 5.64, 3.39], [7.59, 0.76, 6.25], [10.51, 9.47, 2.05], [4.86, 4.9, 3.83], [8.62, 0.61, 3.58], [7.5, 3.23, 6.38], [3.93, 3.77, 5.95]], "Si": [[0.09, 0.77, 10.29], [4.67, 6.64, 10.12], [6.6, 8.35, 3.9], [10.57, 2.7, 8.17], [10.51, 5.69, 8.9]], "Ti": [[5.79, 0.19, 5.83], [7.73, 4.55, 2.07], [8.15, 1.98, 4.83], [5.42, 9.96, 1.26], [3.16, 0.09, 9.84], [5.18, 8.07, 6.32], [2.44, 2.04, 1.79], [7.09, 2.13, 7.83], [2.01, 5.75, 0.7], [4.64, 3.61, 9.82], [0.82, 1.7, 5.31], [8.96, 10.47, 7.81], [3.11, 4.37, 4.52], [9.17, 6.61, 4.22], [4.53, 5.1, 2.02], [2.27, 7.84, 7.96], [6.29, 9.49, 9.15], [1.94, 9.22, 1.75], [0.15, 3.67, 2.99], [8.32, 7.35, 7.47], [3.46, 2.16, 7.11], [1.6, 6.89, 3.67], [5.53, 2.33, 2.91]]}}, "density": {"method": "The volume that VASP's r²SCAN+rVV10 gave after the learned potential's quench.", "known_error": "It was 4% from the measured density (root mean square) in 45 oxide glasses and dense films.", "g_per_cm3": 3.88}, "thermal_conductivity": {"method": "Calculated by the harmonic theory of Allen and Feldman, in r²SCAN+rVV10 without spin, by our plane-wave PAW DFT code. That relaxed the cell's atoms again at its volume, to 0.003 eV/Å, and found its force constants by perturbation theory, at 500 eV and Γ. They were interpolated to 4×4×4 wavevectors, with the long-ranged forces of the Born charges. A mode's diffusivity sums its couplings to the others by the heat flux, and we gave that sum's delta function a Gaussian's standard deviation of 1.3 meV, which is four spacings of the lower half of the modes. The modes have Bose–Einstein statistics, and the structure is frozen at every temperature. Anharmonicity, the long free paths of sound waves, any electrons' heat and a film's interfaces are left out.", "known_error": "It usually reads low, and it failed its check on films. For about 55 bulk oxide glasses at room temperature, it gave a median 0.8 of the measured value, and 0.65 to 1.1 for eight in ten. About a quarter of those were measured as diffusivities, which we multiplied by our own heat capacities. For 19 oxide and nitride films the median was 0.8 too, but that range was 0.5 to 1.6, and it predicted the changes between one laboratory's films no better than assuming none. In–Zn and In–Ga–Zn oxides read 0.45 to 0.75, and no oxide of Hf or Zr could be checked. Other temperatures are nearly unchecked, and the cold values can be much lower still, as Si₃N₄'s was at 100 K.", "at_300_k_w_per_m_k": 0.983, "along_x_y_and_z_at_300_k_w_per_m_k": [0.967, 1.01, 0.973], "by_temperature_w_per_m_k": {"100 K": 0.453, "150 K": 0.652, "200 K": 0.798, "250 K": 0.905, "300 K": 0.983, "400 K": 1.08, "500 K": 1.14, "600 K": 1.18}}, "dielectric_response": {"method": "Perturbation theory in r²SCAN+rVV10 by our DFT code, on a shifted 2×2×2 mesh, with the ions' part from the harmonic modes at Γ. One soft mode can dominate that part in a cell.", "known_error": "These weren't themselves checked against measurements. In 356 oxide cells both constants were a median 2% above those of a method in VASP, whose static constant erred by about 25% against measured oxides. That one was 1.6 to 1.8 times too high for five of nine films with much La or Zr, and only 0.4 to 0.6 of the four highest measured constants, those of Nb₂O₅, SrTa₂O₆, LaLuO₃ and a bismuth borate.", "electronic_dielectric_constant": 4.56, "static_dielectric_constant": 22.8, "mean_born_charges_e": {"Ge": 4.03, "La": 4.58, "O": -2.4, "Si": 3.88, "Ti": 5.03}}, "run_times": ["r²SCAN+rVV10 relaxation, perturbation theory with a field and Allen–Feldman sums in our DFT code (98 atoms): 502 s on 16 vCPUs (AMD EPYC)."]}